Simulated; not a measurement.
{"formula": "Li3ZrCl7", "space_group": "Cm", "property": "Bader charges", "method": {"name": "r²SCAN+rVV10, with Bader's analysis of the density", "program": "our DFT code", "known_error": "In our tests on over 100 crystals, our DFT code's and VASP's mean charges of an element differed by 0.01 e in the median, and by about 0.3 e at most, in perchlorates, where our DFT code's match a calculation with all the electrons."}, "notes": ["Sites are numbered by element in the order of the structure's list, and are given only where an element's atoms differ by 0.05 e or more.", "A Bader charge is not an oxidation state: in a salt it's usually smaller, and in an alloy it also counts how the atoms share the space.", "Our own script averages the atoms' charges, and gives any maximum of the density on a bond between two like atoms of a non-metal or metalloid to those atoms.", "The remaining notes are on the crystal's structure and ground state.", "The gap of a halide in r²SCAN+rVV10 is typically 25 to 35% too narrow, by our tests."], "structure": {"cell": {"a": 12.584, "b": 7.516, "c": 6.292, "beta": 93.14}, "sites": [["Li", "2a", 0, 0, 0], ["Li", "4b", 0.0859, 0.2455, 0.4812], ["Zr", "2a", 0.6787, 0, 0.0813], ["Cl", "2a", -0.0004, 0, 0.3614], ["Cl", "2a", 0.5153, 0, 0.3012], ["Cl", "2a", 0.8203, 0, 0.8365], ["Cl", "4b", 0.078, 0.2663, 0.8528], ["Cl", "4b", 0.2499, 0.2633, 0.3065]], "relaxed_in": "r²SCAN+rVV10", "starting_structure": "a calculated one from the Alexandria database"}, "values": {"mean_charges_e": {"Li": 0.9, "Zr": 2.46, "Cl": -0.74}, "charges_of_unlike_sites_e": {"Cl1": -0.88, "Cl2": -0.75, "Cl3": -0.67, "Cl4": -0.77, "Cl5": -0.66}, "mean_basin_volumes_Å3": {"Li": 3.6, "Zr": 11.7, "Cl": 34.2}}, "ground_state": {"method": "r²SCAN+rVV10", "program": "our DFT code", "energy_above_hull_meV_per_atom": 65, "magnetic_order": "none"}, "notes_on_the_results": {"notes": ["The basins leave out 12% of the cell, where the density is under 0.001 electrons per bohr³."]}, "run_times": {"this_property": ["Our DFT code, r²SCAN+rVV10 single point with Bader charges (11 atoms, 126 k-points): 11 s on 16 vCPUs (Intel Xeon)."]}}